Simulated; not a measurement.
{"formula": "NaPt2", "space_group": "Fd-3m", "property": "orbital make-up of the electronic states", "method": {"name": "r²SCAN, with Löwdin's projections of the states", "program": "our DFT code", "known_error": "In our tests on 61 crystals, our DFT code and VASP agreed within 0.05 eV on a centre and 1 point on a share nine times in ten, but another choice of orbitals often changes a share by 10 to 60% of itself, and typically moves a centre by 0.1 eV, or by 0.3 for an early metal's d and 0.7 for a metal's p."}, "notes": ["Our DFT code projects the states on free atoms' orbitals, made orthogonal by Löwdin's method, and our own script averages over energy, so counts and shares are approximate.", "A shell's centre is the mean energy of the middle 80% of its filled states, over all its element's atoms, and its marks are the means around their 10% and 90% points. Its count includes its share of the bonds, so a formally empty shell has one too.", "Energies are from the Fermi level, and states are counted down to −12 eV. A shell may have gaps between its marks, so its centre is a mean and needn't be a level. Weight in a distant band can pull a mark far out, and the centre too.", "Densities of states are of both spins, and are converged to about 5%, except beside narrow peaks and in dips. Those at the Fermi level are averaged over about 0.1 eV, so beside a steep edge they take in its tail.", "The rest of the states lies in shells that aren't named, such as most elements' outer s, or in no orbital, as between the atoms. Most metals' empty p shells aren't projected on, so their neighbours' counts and shares take in part of that weight.", "These states are calculated without spin–orbit coupling, which would split Pt 5d."], "values": {"filled_shells": {"Pt 5d": {"electrons_per_atom": 9.0, "centre_eV": -2.83, "lower_mark_eV": -5.1, "upper_mark_eV": -0.9}}, "states_at_the_fermi_level_per_eV_per_atom": 0.35, "mean_states_per_eV_per_atom_in_ranges_from_the_fermi_level": {"−1.5 to 0 eV": 1.16, "−0.3 to 0 eV": 0.36, "0 to 0.3 eV": 0.34, "0 to 1.5 eV": 0.36}, "shares_at_the_fermi_level_percent": {"Pt 5d": 84, "the rest": 16}, "states_at_the_fermi_level_per_eV_per_atom_of_its_element": {"Pt 5d": 0.44}}, "structure": {"origin_choice": 2, "cell": {"a": 7.505}, "sites": [["Na", "8a", 0.125, 0.125, 0.125], ["Pt", "16d", 0.5, 0.5, 0.5]], "relaxed_in": "r²SCAN", "starting_structure": "a measured one from the Crystallography Open Database"}, "ground_state": {"method": "r²SCAN", "program": "our DFT code", "energy_above_hull_meV_per_atom": 0, "magnetic_order": "none"}, "notes_on_the_results": {"notes": ["Within 1.5 eV of the Fermi level the density of states, per eV and atom and averaged over about 0.1 eV, is highest (2.87) at −1.10 eV. It stays above half of that from −1.33 to −0.93 eV. Within 1.5 eV of the Fermi level it is lowest (0.26) at +0.45 eV."]}, "run_times": {"this_property": ["Our DFT code, r²SCAN single point with density of states (6 atoms, 8×8×8 k-mesh, 15×15×15 k-mesh for the density of states): 10 s on 4 vCPUs (AMD EPYC)."]}}